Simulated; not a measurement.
{"formula": "ZrV3S6", "space_group": "P6_322", "property": "band gap", "method": {"name": "HSE06, without phonons or spin–orbit coupling", "program": "dft", "known_error": "In our tests on 44 magnetic insulators of 3d metals, HSE06 missed the measured gap, mostly an edge of absorption, by 0.7 eV on average, and was usually too wide."}, "notes": ["The least direct gap is taken within one spin.", "HSE06's band edges were sought on its k-mesh, at points where the ground state's bands lie at or near their edges, and where its own levels pointed to a narrower gap. So a place that symmetry doesn't fix is usually taken from those bands, and is only rough.", "HSE06 can open a false gap in a magnetic chalcogenide, pnictide or intermetallic compound of V, Cr, Fe, Co or Ni that is really a metal, or make a real gap far too wide: in one of our tests three times the measured one.", "Coordinates of k are in the reciprocal axes of the conventional cell.", "The remaining notes are on the crystal's structure and ground state.", "Without a U, r²SCAN can turn an insulating sulfide or selenide with moments into a metal, as r²SCAN did GaV₄S₈ in our tests, though most such metals had no gap in HSE06 either.", "r²SCAN can give a metal moments that are too large, or that the real one lacks, and can choose the wrong order."], "caution": "Some of these results are doubtful; see the notes after them.", "values": {"band_gap_eV": 0.96, "gap_type": "between opposite spins", "valence_top_at": "A", "conduction_bottom_at": "near k = (0.4, 0, 0)", "least_direct_gap_eV": 1.1, "least_direct_gap_at": "Γ"}, "structure": {"cell": {"a": 5.767, "c": 12.587}, "sites": [["Zr", "2c", "1/3", "2/3", 0.25], ["V", "2a", 0, 0, 0], ["V", "4f", "1/3", "2/3", 0.5008], ["S", "12i", -0.0001, 0.3338, 0.1166]], "relaxed_in": "r²SCAN", "starting_structure": "a guess, made by putting other elements into a known structure and scaling its cell"}, "ground_state": {"method": "r²SCAN", "program": "dft", "energy_above_hull_meV_per_atom": 166, "band_gap_eV": 0.0, "magnetic_order": "ferrimagnetic"}, "notes_on_the_results": {"notes": ["The valence top is in the minority spin, and the conduction bottom in the other.", "HSE06's state is the lower of two that were found with the d or f orbitals filled differently, by 41 meV per atom.", "The structure was relaxed as a metal's, since r²SCAN leaves it no gap."]}, "run_times": {"this_property": ["HSE06 single point with band energies (20 atoms, 75 k-points, bands at 12 k-points, spin-polarised): 21 min on 16 vCPUs (AMD EPYC).", "PBEsol+U single point (20 atoms, 18 k-points, spin-polarised): 27 s on 4 vCPUs (AMD EPYC).", "PBEsol+U search for the lowest filling of the orbitals (20 atoms, 18 k-points, spin-polarised, light settings): 4.8 min on 4 vCPUs (AMD EPYC).", "PBEsol+U single point, 4 runs (20 atoms, 18 k-points, spin-polarised): 50 to 67 s each on 4 vCPUs (AMD EPYC), summing to 3.7 min.", "HSE06 single point with band energies (20 atoms, 75 k-points, bands at 12 k-points, spin-polarised): 4.1 min on 32 vCPUs (AMD EPYC).", "Together these used 8.3 vCPU-hours."]}}